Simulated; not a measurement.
{"formula": "(NH4)2Mg3(HPO4)4·8H2O", "space_group": "P-1", "property": "band gap under pressure", "method": {"name": "r²SCAN+rVV10, from cells of slightly less and more volume with the shape and atoms relaxed, at 0 K", "program": "dft", "known_error": "In our tests of r²SCAN on nine mostly stiff crystals without moments, the gap's dE/d ln V was on average 1.0 eV from the measured one and its dE/dP 7 meV per GPa, though a soft crystal's error per GPa can be many times that."}, "notes": ["Its molecules, chains or layers are only weakly bound to one another, so the modulus, and any slope per GPa, is rough.", "The remaining notes are on the crystal's structure and ground state.", "The gap in r²SCAN+rVV10 is typically 20 to 30% too narrow, by our tests."], "values": {"gap_slope_with_pressure_meV_per_GPa": 121, "gap_slope_with_log_volume_eV": -6.11, "least_direct_gap_slope_with_log_volume_eV": -6.22, "hydrostatic_bulk_modulus_GPa": 50.6}, "structure": {"cell": {"a": 6.658, "b": 7.552, "c": 10.673, "alpha": 105.26, "beta": 96.99, "gamma": 98.3}, "sites": [["N", "2i", 0.3149, 0.5292, 0.2099], ["H", "2i", 0.0154, 0.7774, 0.7222], ["H", "2i", 0.1014, 0.8207, 0.4134], ["H", "2i", 0.1522, 0.3782, 0.7309], ["H", "2i", 0.1841, 0.2691, 0.9093], ["H", "2i", 0.1786, 0.4344, 0.18], ["H", "2i", 0.2665, 0.0511, 0.2342], ["H", "2i", 0.2883, 0.8795, 0.1166], ["H", "2i", 0.2995, 0.9645, 0.4167], ["H", "2i", 0.3025, 0.6335, 0.2918], ["H", "2i", 0.3036, 0.1189, 0.6572], ["H", "2i", 0.3248, 0.0658, 0.7875], ["H", "2i", 0.3425, 0.5863, 0.134], ["H", "2i", 0.3791, 0.2178, 0.9784], ["H", "2i", 0.4312, 0.459, 0.2316], ["Mg", "1a", 0, 0, 0], ["Mg", "2i", 0.3371, 0.7644, 0.5995], ["P", "2i", 0.2021, 0.303, 0.4682], ["P", "2i", 0.2457, 0.6588, 0.871], ["O", "2i", 0.0162, 0.7796, 0.6288], ["O", "2i", 0.0627, 0.7629, 0.8723], ["O", "2i", 0.1467, 0.4412, 0.827], ["O", "2i", 0.1599, 0.2553, 0.5945], ["O", "2i", 0.1971, 0.966, 0.1492], ["O", "2i", 0.2301, 0.1709, 0.9438], ["O", "2i", 0.2531, 0.84, 0.4271], ["O", "2i", 0.2586, 0.5069, 0.4806], ["O", "2i", 0.3548, 0.1892, 0.4038], ["O", "2i", 0.3713, 0.7011, 0.0078], ["O", "2i", 0.3808, 0.0482, 0.7056], ["O", "2i", 0.3762, 0.6926, 0.7695]], "relaxed_in": "r²SCAN+rVV10", "starting_structure": "a measured one from the Crystallography Open Database"}, "ground_state": {"method": "r²SCAN+rVV10", "program": "dft", "energy_above_hull_meV_per_atom": 0, "band_gap_eV": 5.82, "magnetic_order": "none"}, "notes_on_the_results": {"notes": ["With 2% less and more volume (steps of 0.02 in ln V), and the shape and atoms relaxed, the pressure changes by +1.06 and −0.96 GPa, which is a bulk modulus of 50.6 GPa. Each 1% of volume changes a by 0.29%, b by 0.37% and c by 0.29%, and the angles too.", "The r²SCAN+rVV10 gap changes by +121 meV when squeezed and by −124 meV when stretched, so dE/d ln V is −6.11 eV and dE/dP is 120.8 meV per GPa.", "The least direct gap changes by +123 meV when squeezed and by −125 meV when stretched, so its dE/d ln V is −6.22 eV and its dE/dP is 122.9 meV per GPa."]}, "run_times": {"this_property": ["r²SCAN+rVV10 relaxation in a fixed cell, 9 runs (61 atoms, 96 k-points): from 38 s (2 steps) to 2.0 min (6 steps) on 16 vCPUs (AMD EPYC), summing to 12 min.", "r²SCAN+rVV10 single point with band energies, 3 runs (61 atoms, 24 k-points): from 22 s (bands at 54 k-points) to 32 s (bands at 81 k-points) on 16 vCPUs (AMD EPYC), summing to 79 s.", "Together these used 3.6 vCPU-hours."]}}